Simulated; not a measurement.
{"formula": "Eu2ZnNiO6", "space_group": "P2_1/c", "property": "effective masses", "method": {"name": "r²SCAN+U without spin–orbit coupling or phonons, as the bare bands' conductivity masses, averaged over each edge's carriers at 300 K", "program": "The DFT code and BoltzTraP2 26.3.1"}, "notes": ["A carrier's mass is the harmonic mean over directions.", "The distance to the next band is the least at one k-point, among the states within 0.1 eV of the edge.", "A density-of-states mass is that of one band with both spins which would hold as many carriers.", "Spin–orbit coupling on its heavy atoms can change the masses markedly.", "The moments are held in their order, which a real crystal may have lost at 300 K. Another order, even of nearly the same energy, can halve or double a heavy mass.", "These masses can depend strongly on the U, and with the same U two codes differed by a quarter in one of our tests. Real carriers in such a crystal may hop as small polarons, which are left out.", "Coordinates of k are in the reciprocal axes of the conventional cell.", "The remaining notes are on the crystal's structure and ground state.", "r²SCAN puts Eu's filled 4f levels too high, which narrows the gap of a compound of divalent Eu or closes it, and its volume can be 5% too small. It also binds trivalent Eu too weakly, by about 0.6 eV for each Eu atom beyond its usual error, in our test against measurement.", "Beside the open 4f shell of trivalent Ce, Eu or Yb, the gap in r²SCAN+U usually opens at the 4f levels, and was 4 to 8 times too narrow in our tests on five oxides.", "r²SCAN+U can choose the wrong magnetic order, or give one to a crystal that really has none."], "caution": "Some of these results are doubtful; see the notes after them.", "structure": {"cell": {"a": 5.352, "b": 5.411, "c": 9.292, "beta": 125.06}, "sites": [["Eu", "4e", 0.2447, 0.045, 0.75], ["Zn", "2a", 0, 0, 0], ["Ni", "2d", 0.5, 0, 0.5], ["O", "4e", 0.172, 0.1887, 0.4612], ["O", "4e", 0.2751, 0.7098, 0.4619], ["O", "4e", 0.3372, 0.016, 0.26]], "relaxed_in": "r²SCAN+U (U = 2.4 eV on Ni)", "starting_structure": "a guess, made by putting other elements into a known structure and scaling its cell"}, "values": {"electron_mass_mₑ": 8.5, "electron_masses_by_direction_mₑ": {"along [10−1]": 7.4, "at 21° from the normal to the bc plane": 8.2, "along b": 11}, "electron_density_of_states_mass_mₑ": 7.6, "effective_density_of_conduction_states_at_300_K_per_cm3": 5.2e+20, "conduction_bottom_at": "zone-boundary point k = (0.5, 0.5, −0.5)", "distance_to_the_next_conduction_band_of_its_spin_eV": 0.0, "distance_to_the_conduction_bottom_of_the_other_spin_eV": 0.99, "hole_mass_mₑ": 9.4, "hole_masses_by_direction_mₑ": {"at 20° from [101]": 6.3, "along b": 11, "at 15° from [10−1]": 14}, "hole_density_of_states_mass_mₑ": 12, "effective_density_of_valence_states_at_300_K_per_cm3": 1.1e+21, "valence_top_at": "zone-boundary point k = (0.5, 0.5, −0.5)", "distance_to_the_next_valence_band_of_its_spin_eV": 0.0, "distance_to_the_valence_top_of_the_other_spin_eV": 0.27}, "ground_state": {"method": "r²SCAN+U", "program": "dft", "energy_above_hull_meV_per_atom": 27, "magnetic_order": "ferromagnetic", "kind_of_order_is_decided_in_this_method": false}, "notes_on_the_results": {"notes": ["Two bands of one spin meet at the conduction bottom, to within 5 meV.", "Two bands of one spin meet at the valence top, to within 5 meV.", "HSE06 puts the valence top at zone-boundary point k = (0.5, 0, 0), so the holes' masses may differ from these.", "The gap of these bands, 0.43 eV, is well under HSE06's, 2.40, so their edges may be other states than the real ones, or have other shapes.", "The remaining notes are on the crystal's structure and ground state.", "The crystal's relaxation began in space group R-3 with 10 atoms in the primitive cell, and didn't keep that symmetry.", "Its Eu has a moment of about 6 μB, which marks it as trivalent, or nearly so. The real trivalent ion has no moment in its ground state, since its orbital moment, which is left out here, cancels its spin. r²SCAN+U also puts its one empty majority-spin 4f level at or just above the Fermi level, which closes any real gap or makes it far too narrow."], "on_the_method": {"known_error": "We have no test on magnets or on bands as narrow as its electrons' and holes', whose masses depend strongly on the functional and the U, and whose real carriers often hop as small polarons."}}, "run_times": {"this_property": ["r²SCAN+U single point with band energies, 8 runs (20 atoms, 200 k-points, spin-polarised): from 39 s (bands at 74 k-points) to 2.6 min (bands at 160 k-points) on 16 vCPUs (Intel Xeon), summing to 10 min.", "BoltzTraP2, band interpolation and Boltzmann transport (20 atoms, 21 bands, 581 irreducible k-points): 11 s on 4 vCPUs (AMD EPYC).", "Together these used 2.8 vCPU-hours."]}}